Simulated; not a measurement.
{"formula": "BiV3O9", "space_group": "C222_1", "property": "orbital make-up of the electronic states", "method": {"name": "r²SCAN, with Löwdin's projections of the states", "program": "our DFT code", "known_error": "In our tests on 61 crystals, our DFT code and VASP agreed within 0.05 eV on a centre and 1 point on a share nine times in ten, but another choice of orbitals often changes a share by 10 to 60% of itself, and typically moves a centre by 0.1 eV, or by 0.3 for an early metal's d and 0.7 for a metal's p."}, "notes": ["Our DFT code projects the states on free atoms' orbitals, made orthogonal by Löwdin's method, and our own script averages over energy, so counts and shares are approximate.", "A shell's centre is the mean energy of the middle 80% of its filled states, over all its element's atoms, and its marks are the means around their 10% and 90% points. Its count includes its share of the bonds, so a formally empty shell has one too.", "What a shell has below the lowest energy that is counted, as in the 2s bands of N, O and F, is left out, so its count can be short.", "Energies are from the valence-band top, and states are counted down to −12 eV, or −17 for Bi 6s. A shell may have gaps between its marks, so its centre is a mean and needn't be a level. Weight in a distant band can pull a mark far out, and the centre too.", "The shares of the highest filled and the lowest empty state are means over any states that are degenerate with them. Those within 0.3 eV can differ, since a flatter band nearby can outweigh that state.", "The rest of the states lies in shells that aren't named, such as most elements' outer s, or in no orbital, as between the atoms. Most metals' empty p shells aren't projected on, so their neighbours' counts and shares take in part of that weight.", "These states are calculated without spin–orbit coupling, which would split Bi 6p.", "The remaining notes are on the crystal's structure and ground state.", "With spin–orbit coupling a gap in r²SCAN is usually too narrow, so it needn't be nearer the real one than the gap without."], "structure": {"cell": {"a": 8.997, "b": 11.779, "c": 7.521}, "sites": [["Bi", "4a", 0.1235, 0, 0], ["V", "4a", 0.7429, 0, 0], ["V", "8c", 0.0279, 0.3239, 0.468], ["O", "4b", 0, 0.3719, 0.25], ["O", "8c", 0.0147, 0.186, 0.4767], ["O", "8c", 0.1265, 0.3884, 0.9262], ["O", "8c", 0.1513, 0.0259, 0.6783], ["O", "8c", 0.1939, 0.3729, 0.5366]], "relaxed_in": "r²SCAN", "starting_structure": "a calculated one from the Alexandria database"}, "values": {"filled_shells": {"Bi 6s": {"electrons_per_atom": 1.8, "centre_eV": -7.54, "lower_mark_eV": -8.9, "upper_mark_eV": -0.7}, "Bi 6p": {"electrons_per_atom": 1.1, "centre_eV": -3.7, "lower_mark_eV": -4.4, "upper_mark_eV": -1.7}, "V 3d": {"electrons_per_atom": 2.9, "centre_eV": -3.23, "lower_mark_eV": -4.4, "upper_mark_eV": -1.5}, "O 2p": {"electrons_per_atom": 4.8, "centre_eV": -2.22, "lower_mark_eV": -4.2, "upper_mark_eV": -0.5}}, "shares_within_0.3_eV_of_the_valence_band_top_percent": {"O 2p": 95, "V 3d": 2, "Bi 6s": 2, "the rest": 1}, "shares_within_0.3_eV_of_the_conduction_band_bottom_percent": {"V 3d": 75, "O 2p": 16, "Bi 6p": 3, "the rest": 5}, "shares_of_the_highest_filled_state_percent": {"O 2p": 97, "V 3d": 1, "Bi 6s": 1, "the rest": 1}, "shares_of_the_lowest_empty_state_percent": {"V 3d": 76, "O 2p": 13, "Bi 6p": 5, "the rest": 5}}, "ground_state": {"method": "r²SCAN", "program": "our DFT code", "energy_above_hull_meV_per_atom": 44, "magnetic_order": "none"}, "notes_on_the_results": {"notes": ["The remaining notes are on the crystal's structure and ground state.", "Without spin–orbit coupling, a wide gap in r²SCAN of an oxide of Bi is typically within about 10% of the measured edge of absorption."]}, "run_times": {"this_property": ["Our DFT code, r²SCAN single point with density of states (26 atoms, 4×4×4 k-mesh, 8×8×8 k-mesh for the density of states): 82 s on 16 vCPUs (AMD EPYC)."]}}